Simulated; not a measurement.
{"title": "Selective deposition: Hf(NMe₂)₄ [tetrakis(dimethylamido)hafnium] on a layer of the inhibitor BuCCH [1-hexyne] on bare Cu(111)", "layer": {"each_molecule_binds_by": "BuCCH → C₆H₉* + ½ H₂", "molecules_in_the_full_cell": 9, "molecules_per_nm2": 6.1, "note": "The layer is taken as given here, whether or not it would form and last at a process's temperature."}, "notation": "A star marks what is bound to the surface, and an inhibitor's group is written as its formula in square brackets.", "series": [{"series": "Selective deposition: Hf(NMe₂)₄ [tetrakis(dimethylamido)hafnium] on a layer of BuCCH [1-hexyne] on each surface", "what_changes": "the surface"}, {"series": "Selective deposition: each precursor on a layer of BuCCH [1-hexyne] on bare Cu(111)", "what_changes": "the precursor"}, {"series": "Selective deposition: Hf(NMe₂)₄ [tetrakis(dimethylamido)hafnium] on a layer of each inhibitor on bare Cu(111)", "what_changes": "the inhibitor"}], "method": {"slab": "The slab was cut from the bulk crystal, with 4 atomic layers. The lowest 2 are held at the bulk's places. Its pattern was then repeated in a wider cell. Learned potentials proposed the layer's packing. For this record DFT relaxed all but the 54 held atoms of the slab's 243 (Cu₁₀₈C₅₄H₈₁), in a periodic cell of 13.08 by 13.08 Å at 120° (1.48 nm²) that is 35 Å high. Those atoms and that height are the full layer's.", "dft": "Plane-wave PAW DFT, with a cutoff of 510 eV (around which the plane waves fade out), a 2×2 mesh of k-points shifted from Γ by 0.5 and 0.5 of a step, Gaussian smearing of 0.2 eV and a dipole correction. Each gas is one molecule in a box, at the same cutoff. Structures were converged on r²SCAN+rVV10's own forces, to 0.05 eV/Å, or at worst 0.1, unless a doubt says otherwise, by our optimiser, in which a learned potential only chooses the next point. Each energy is then a single point with a search for lower electronic states, magnetic ones included. The values in optB88-vdW and rev-vdW-DF2 are such single points on r²SCAN+rVV10's structures, and not those methods' own minima or saddles.", "search": "The structures were proposed by the potential PET-MAD (PET-MAD-S 1.6, learned from r²SCAN without spin), with D3(BJ) added. For binding, the whole precursor was dropped on the layer from up to 40 starts, and the lowest were briefly annealed with the layer. A reaction's own start counts as bound too, unless the potential's way in to it has a hump that would hinder it. A lower start behind such a hump is noted, or listed as a reaction if it binds by over 1.8 eV. Each search's energies count from the lowest, in DFT, of a few forms of the layer alone, among them any lower one that it had itself made. These reactions were searched, unless a note says otherwise: up to three sorts with the face itself, at the roomiest places that the layer leaves, and the likeliest of a few sorts of attack on the inhibitor. For each, the precursor was lowered into the layer from up to 40 starts, held with its bonds half made, and annealed. The lowest structures were climbed to saddles, or scanned along those bonds. Where the top was low, the precursor was also drawn back out by stages, to look for a higher point on its way in. DFT then converged the best path's top and its products, but didn't follow the path between them. A saddle has a negative curvature in DFT along the reacting bonds, and may have soft unstable motions besides. Where none was reached, the top is a structure that springs held, without the springs' energy, which can lie above or below the true saddle. Where the way in has a top too, the values are for the one whose free energy at 500 K is estimated to be higher, and each rate takes whichever is higher by its own method and temperature. A second learned potential also annealed some of the best structures, and its structure is used where DFT found that clearly lower. A lower pose or path, or another reaction altogether, may exist.", "states": "All of these are r²SCAN+rVV10's, unless a key names another method. An atom's number is its place in the cell, and a bonded neighbour is any atom within about 1.3 times the sum of the covalent radii, which at a saddle can be a mere contact. Energies count from the surface before the step, with any arriving gas far away. The dipole is the whole cell's, and is positive where its positive end is on top. The room above a site is the mean distance to the inhibitors' nearest heavy atom from points 1.5, 3 and 4.5 Å above it, each counted up to 6 Å.", "rates": "Rates are by transition-state theory, from each named method's energies on r²SCAN+rVV10's structures, with a value for each temperature. The spread is the range of the methods' logarithms. rev-vdW-DF2 and optB88-vdW are close kin, so their agreement shows little. Gases are ideal, with their translation, rigid rotation, symmetry number and spin. Estimated vibrations come from a rule of ours, which turns a gas's rigid motions into soft vibrations and is fitted to calculated ones, so their prefactors are only typical ones. On 919 calculated states, most of them outside that fit, it misses the free energy's thermal part by 12% on average (about 13-fold in a rate at 280 °C), and by far more with bulky ligands, so it's shifted to match a like calculated state where there is one. For a bulky precursor that is bonded or reacting on an insulator's layer, that shift instead comes from fits of ours to how tightly its structure is held, made on about 4,000 calculated states. With each face left out in turn, they miss those states' thermal part by 5% on average (about threefold in a rate at 250 °C). They're less sure in the most crowded states, and at a top that is no saddle. On a conductor's layer the same fits are used, and are less sure, since they were made on insulators. They're corrected there by half of their mean miss on the clean face, for that precursor or else for others. Every site is taken to cover 0.2 nm², to match the calculated one, to ignore its neighbours and to trap each molecule that strikes it while it's empty. Desorption follows from that by detailed balance. “At once” marks a constant over kT/h, about 10¹³ s⁻¹, where this theory fails and no spread is given. A reaction's rate is how fast an unreacted site is converted for good, if that were its only reaction. A product can fall back until its by-product leaves, or until a further step uses it up, which is assumed to take a second. Only the time that a site spends unreacted is counted, so a rate can exceed that step's. An H atom that splits off an arriving molecule on a metal is assumed not to return. The rate includes the wait for a molecule, so it can't exceed the collisions, and methods that all reach that limit may still differ on the barrier. Tunnelling, other conformers and a weakly bound molecule's free gliding are left out, so the spread isn't the whole error. These are single steps on an ideal face, and not rates of growth."}, "known_errors": ["This method's transition states missed our check against measurements: r²SCAN+rVV10 put 18 of 19, mostly of small molecules on silicon and metals, lower against the gas than experiments do, and was off by 0.38 eV on average (76% of their mean size, or 3.7 decades in a rate at 250 °C), and rev-vdW-DF2 by 0.30 eV (59%). A second check judged r²SCAN+rVV10's mean errors by pass marks that we fixed beforehand. Its measurements are mostly of small molecules, and its desorptions mostly of weakly bound ones, near 200 K. The 55 free-energy barriers to desorption from metals were 22% off, mostly too high, which passes, but is no better than guessing one value for all (rev-vdW-DF2 was 30% off, mostly too low, and misses). Without Au and Ag r²SCAN+rVV10's error is 32%, which would miss. The 31 on bare oxides and graphite were 18% off, which passes (rev-vdW-DF2 was 29% off, and misses). The 20 prefactors of desorption were 1.5 decades off, mostly too high, which only just passes, but is no better than guessing one value for all. The 16 free-energy barriers to a first reaction on metals were 26% off, mostly too low, which misses (rev-vdW-DF2 was 26% off, mostly too low, and misses). The 14 free-energy barriers to a layer's decomposition on metals were 51% off, mostly too high, which misses, and is no better than guessing one value for all (rev-vdW-DF2 was 50% off, and misses). The worst was four times too high, in a perfect layer that left its fragments no free site, and 3 more layers gave no value. The 10 chances that a precursor reacts at a collision were 4.2 decades off, too high in 8, which misses, and is no better than guessing one value for all (rev-vdW-DF2 was 4.0 decades off, too high in 8, and misses). About half of those references are our estimates from the dose that saturates a face, whereas the calculation is for its best site. The 12 chances that H₂ or CH₄ reacts at a collision with a metal were 1.6 decades off, too high in 12, which passes (rev-vdW-DF2 was 1.0 decades off, too high in 10, and passes). The 43 full layers' densities were 27% off, which misses. On metals the outcome was right for 42 of 43 molecules that react on heating, and 18 of 27 that leave whole, which misses. Another 5 of its slowest cases hadn't ended. No rate was checked for a precursor of Mo, Ru or Hf, on a native oxide, or for any precursor on a layer.", "The layer is one packing in a small periodic cell, on an ideal slab, and a missing molecule repeats in every cell. A real layer has a range of gaps, and boundaries and dirt, and can spread aside to make room. A co-reactant can also change it, as by hydrolysing a silane's remaining ligands. So these numbers don't say whether a real film grows. No barrier in a layer has been checked against a measurement.", "Forty cases on layers were searched again, from another seed and with twice the effort. In r²SCAN+rVV10, 76 bound states moved by 0.06 eV on average (5% of the binding), and three were lower by 0.2 to 0.9 eV. 126 reactions' tops moved by 0.15 eV (13% of their mean distance from the gas's level): 12 were lower by 0.2 to 1.3 eV, and 14 higher by 0.2 to 1.0. So the fastest rate at 250 °C moved over a hundredfold on 17 of 75 faces. Both searches share their potentials and their rules for sites, and can miss the same path.", "Outside the rates, energies are electronic ones, extrapolated to no smearing, with no zero-point, thermal or entropy terms and no spin–orbit coupling. They hold for this slab and coverage, and the slab's size wasn't varied for this case.", "These are calculated steps on ideal slabs, and no forecast of whether or where a film grows, even where the methods agree. A rule that we built on such steps called 22 of 50 published cases of selective deposition rightly (44%), where always saying “no selectivity” gets 25."], "on_the_full_layer": {"the_layer_alone": {"room_above_the_roomiest_site_Å": 1.5, "work_function_eV": 2.5, "dipole_e_Å": 2.0}, "binding": {"value": {"quantity": "adsorption energy of the whole precursor, which is negative where it binds", "eV": {"r²SCAN+rVV10": -0.47, "optB88-vdW": -0.65, "rev-vdW-DF2": -0.4}, "agreement": "The slab's 3 methods with dispersion agree on the sign, and span 0.25 eV, or 53% of r²SCAN+rVV10's value."}, "held_by": "no bond or hydrogen bond, going by distances", "shortest_distances_Å": {"its H to an inhibitor's C": 2.72}, "height_of_its_Hf_above_the_undisturbed_layer's_highest_heavy_atom_Å": 4.3, "bader_charge_of_the_bound_molecule_e": 0.01}, "reactions": [{"sort": "scission of one of its C–H bonds", "equation": "Hf(NMe₂)₄ → C₈H₂₃HfN₄* + H*, by C–H scission"}, {"sort": "scission of its Hf–NMe₂ bond", "equation": "Hf(NMe₂)₄ → Hf(NMe₂)₃* + NMe₂*"}], "not_searched": ["No attack on the inhibitor was searched, since none of the usual sorts suits it and this precursor."], "rates": {"celsius": [150, 250, 350], "gas_pressure_Pa": 10, "log10_collisions_with_a_site_per_second": [4.1, 4.1, 4.0], "the_whole_molecule": {"vibrations": "estimated", "entropy_of_adsorption_J_per_mol_K_at_250_C_and_1_bar": -215, "desorption": {"log10_rate_constant_per_second": {"r²SCAN+rVV10": ["at once", "at once", "at once"], "rev-vdW-DF2": ["at once", "at once", "at once"], "optB88-vdW": [12.7, "at once", "at once"]}}, "log10_share_of_sites_taken_if_it_did_not_react": {"r²SCAN+rVV10": [-10.7, -11.6, -12.1], "rev-vdW-DF2": [-11.5, -12.3, -12.7], "optB88-vdW": [-8.6, -9.9, -10.7], "spread": [2.9, 2.4, 2.0]}}, "reactions": [{"equation": "Hf(NMe₂)₄ → C₈H₂₃HfN₄* + H*, by C–H scission"}, {"equation": "Hf(NMe₂)₄ → Hf(NMe₂)₃* + NMe₂*"}]}}, "on_the_layer_with_one_molecule_missing": {"the_layer_alone": {"room_above_the_roomiest_site_Å": 3.1, "work_function_eV": 2.61, "dipole_e_Å": 1.92}, "binding": {"value": {"quantity": "adsorption energy of the whole precursor, which is negative where it binds", "eV": {"r²SCAN+rVV10": -0.8, "optB88-vdW": -1.09, "rev-vdW-DF2": -0.71}, "agreement": "The slab's 3 methods with dispersion agree on the sign, and span 0.38 eV, or 48% of r²SCAN+rVV10's value."}, "held_by": "no bond or hydrogen bond, going by distances", "shortest_distances_Å": {"its H to an inhibitor's H": 2.15}, "height_of_its_Hf_above_the_undisturbed_layer's_highest_heavy_atom_Å": 2.1, "bader_charge_of_the_bound_molecule_e": 0.01, "notes_on_the_results": {"doubts": ["The search met a form of the layer that lies 0.21 eV below the one that it was given, and its energies count from that."]}}, "reactions": [{"sort": "scission of one of its C–H bonds", "equation": "Hf(NMe₂)₄ → C₈H₂₃HfN₄* + H*, by C–H scission"}, {"sort": "scission of its Hf–NMe₂ bond", "equation": "Hf(NMe₂)₄ → Hf(NMe₂)₃* + NMe₂*"}], "not_searched": ["No attack on the inhibitor was searched, since none of the usual sorts suits it and this precursor."], "rates": {"celsius": [150, 250, 350], "gas_pressure_Pa": 10, "log10_collisions_with_a_site_per_second": [4.1, 4.1, 4.0], "the_whole_molecule": {"vibrations": "estimated", "entropy_of_adsorption_J_per_mol_K_at_250_C_and_1_bar": -215, "desorption": {"log10_prefactor_per_second_at_250_C": 19.1, "arrhenius_activation_energy_eV_at_250_C": {"r²SCAN+rVV10": 0.69, "optB88-vdW": 0.98}, "log10_rate_constant_per_second": {"r²SCAN+rVV10": [10.8, 12.4, "at once"], "rev-vdW-DF2": [12.0, "at once", "at once"], "optB88-vdW": [7.4, 9.6, 11.1], "spread": [4.6, null, null]}}, "log10_share_of_sites_taken_if_it_did_not_react": {"r²SCAN+rVV10": [-6.7, -8.4, -9.4], "rev-vdW-DF2": [-7.9, -9.3, -10.2], "optB88-vdW": [-3.2, -5.6, -7.1], "spread": [4.7, 3.7, 3.1]}}, "reactions": [{"equation": "Hf(NMe₂)₄ → C₈H₂₃HfN₄* + H*, by C–H scission"}, {"equation": "Hf(NMe₂)₄ → Hf(NMe₂)₃* + NMe₂*"}]}}, "run_times": ["annealing of the layer with the learned potential PET-MAD and D3(BJ), 2 runs (228 to 243 atoms): 704 to 2,536 s each on 16 vCPUs (AMD EPYC).", "search for the precursor's poses on the layer with the learned potential PET-MAD and D3(BJ), 2 runs (265 to 280 atoms): 2,240 to 2,562 s each on 16 vCPUs (AMD EPYC).", "search for the precursor's reaction in the layer with the learned potential PET-MAD and D3(BJ), 4 runs (265 to 280 atoms): 5,193 to 12,065 s each on 16 vCPUs (AMD EPYC, Intel Xeon).", "r²SCAN+rVV10 relaxation of a molecule in the DFT code, with the learned potential PET-MAD choosing the steps (37 atoms): 169 s on 16 vCPUs (AMD EPYC).", "r²SCAN+rVV10 single point of a molecule in the DFT code, with a search for lower electronic states (37 atoms): 47 s on 16 vCPUs (AMD EPYC).", "r²SCAN+rVV10 relaxation, with the learned potential PET-MAD choosing the steps, 2 runs (280 atoms): 351 to 395 s each on 32 vCPUs (AMD EPYC).", "anneals by molecular dynamics, and relaxations with a learned potential, and not DFT, 2 runs (265 to 280 atoms): 176 to 203 s each on one shared H100.", "r²SCAN+rVV10 single point, with a search for lower electronic states, 5 runs (243 to 280 atoms): 771 to 3,136 s each on 32 vCPUs (AMD EPYC, Intel Xeon).", "r²SCAN+rVV10 relaxation, with the learned potential PET-MAD choosing the steps, 6 runs (228 to 265 atoms): 243 to 1,097 s each on 16 vCPUs (Intel Xeon).", "r²SCAN+rVV10 held relaxation, with the learned potential PET-MAD choosing the steps, 2 runs (280 atoms): 489 to 716 s each on 32 vCPUs (AMD EPYC).", "rev-vdW-DF2 single point, with a search for lower electronic states, 6 runs (243 to 280 atoms): 587 to 2,211 s each on 32 vCPUs (AMD EPYC, Intel Xeon).", "optB88-vdW single point, with a search for lower electronic states, 6 runs (243 to 280 atoms): 763 to 2,550 s each on 32 vCPUs (AMD EPYC, Intel Xeon).", "rev-vdW-DF2 single point of a molecule in the DFT code, with a search for lower electronic states (37 atoms): 23 s on 16 vCPUs (AMD EPYC).", "optB88-vdW single point of a molecule in the DFT code, with a search for lower electronic states (37 atoms): 24 s on 16 vCPUs (AMD EPYC).", "a run of the DFT code that needed more memory, 3 runs (265 atoms): 1,911 to 2,329 s each on 16 vCPUs (AMD EPYC).", "r²SCAN+rVV10 single point, with a search for lower electronic states, 4 runs (228 to 265 atoms): 1,862 to 8,203 s each on 16 vCPUs (Intel Xeon).", "r²SCAN+rVV10 held relaxation, with the learned potential PET-MAD choosing the steps, 2 runs (265 atoms): 688 to 1,424 s each on 16 vCPUs (Intel Xeon).", "rev-vdW-DF2 single point, with a search for lower electronic states, 3 runs (228 to 265 atoms): 1,691 to 2,688 s each on 16 vCPUs (Intel Xeon).", "optB88-vdW single point, with a search for lower electronic states, 3 runs (228 to 265 atoms): 1,523 to 4,077 s each on 16 vCPUs (Intel Xeon)."]}